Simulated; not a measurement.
{"formula": "Sc4PdPt2Au", "space_group": "R-3m", "property": "plasma frequency and Fermi velocity", "method": {"name": "r²SCAN", "program": "The DFT code and BoltzTraP2 26.3.1", "known_error": "In our tests on 28 metals, its plasma frequencies missed the measured ones by 13% in the median and were mostly too high, most of all in the magnets Fe and FeSn, at 1.7 and 2.6 times the measured."}, "notes": ["BoltzTraP2 interpolated the bands from 1030 irreducible k-points. The sums over the Fermi surface are at 300 K, without spin–orbit coupling. The plasma frequency is Drude's, unscreened. All electrons are taken to have one mean free path λ, which isn't calculated. Correlations that make electrons heavier are left out."], "values": {"plasma_frequency_eV": 5.37, "rms_fermi_velocity_1e5_m_per_s": 6.01, "resistivity_times_mean_free_path_1e-16_ohm_m2": 10.8, "lowest_plasma_frequency_eV": 5.31, "highest_plasma_frequency_eV": 5.4, "resistivity_times_mean_free_path_along_best_axis_1e-16_ohm_m2": 10.7, "resistivity_times_mean_free_path_along_worst_axis_1e-16_ohm_m2": 11.1}, "structure": {"cell": {"a": 4.676, "c": 23.009}, "sites": [["Sc", "6c", 0, 0, 0.1235], ["Sc", "6c", 0, 0, 0.3741], ["Pd", "3a", 0, 0, 0], ["Pt", "6c", 0, 0, 0.2529], ["Au", "3b", 0, 0, 0.5]], "relaxed_in": "r²SCAN", "starting_structure": "a calculated one from the Alexandria database"}, "ground_state": {"method": "r²SCAN", "program": "dft", "energy_above_hull_meV_per_atom": 8, "magnetic_order": "none"}, "notes_on_the_results": {"notes": ["The plasma frequency is 5.40 eV in the ab plane and 5.31 along c, with a root mean square of 5.37. On their own k-mesh, these sums have 0.55 states per eV and atom at the Fermi level.", "The resistivity times λ is 10.7 × 10⁻¹⁶ Ω m² in the ab plane and 11.1 along c, with a harmonic mean of 10.8."]}, "run_times": {"this_property": ["r²SCAN single point with band energies, 2 runs (8 atoms, 338 k-points): 19 s (bands at 58 k-points) and 27 s (bands at 144 k-points) on 4 vCPUs (AMD EPYC).", "r²SCAN single point with band energies, 5 runs (8 atoms, 338 k-points): from 10 s (bands at 320 k-points) to 23 s (bands at 1,030 k-points) on 16 vCPUs (AMD EPYC), summing to 80 s.", "BoltzTraP2, band interpolation and Boltzmann transport, 4 runs (8 atoms, 6 bands): from 7 s (58 irreducible k-points) to 10 s (1,030 irreducible k-points) on 4 vCPUs, summing to 33 s.", "Together these used 27 vCPU-minutes."]}}